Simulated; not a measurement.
{"formula": "Mo2C", "space_group": "Pnnm", "property": "Bader charges", "method": {"name": "r²SCAN, with Bader's analysis of the density", "program": "our DFT code", "known_error": "In our tests on over 100 crystals, our DFT code's and VASP's mean charges of an element differed by 0.01 e in the median, and by about 0.3 e at most, in perchlorates, where our DFT code's match a calculation with all the electrons."}, "notes": ["A Bader charge is not an oxidation state: in a salt it's usually smaller, and in an alloy it also counts how the atoms share the space.", "Our own script averages the atoms' charges, and gives any maximum of the density on a bond between two like atoms of a non-metal or metalloid to those atoms.", "Electrons between the atoms, as in an electride, count as an atom's unless the density has a maximum there."], "structure": {"cell": {"a": 4.694, "b": 5.247, "c": 3.019}, "sites": [["Mo", "4g", 0.2415, 0.345, 0], ["C", "2a", 0, 0, 0]], "relaxed_in": "r²SCAN", "starting_structure": "a calculated one from the Alexandria database"}, "values": {"mean_charges_e": {"Mo": 0.79, "C": -1.58}, "mean_basin_volumes_Å3": {"Mo": 13.9, "C": 9.3}}, "ground_state": {"method": "r²SCAN", "program": "our DFT code", "energy_above_hull_meV_per_atom": 0, "magnetic_order": "none"}, "run_times": {"this_property": ["Our DFT code, r²SCAN single point with Bader charges (6 atoms, 1,152 k-points): 26 s on 4 vCPUs (AMD EPYC)."]}}